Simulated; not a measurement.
{"material": "bilayer ZrTiS₄", "family": "van der Waals bilayers", "design": {"layer": "ZrTiS4"}, "joint": "bilayer ZrTiS₄", "method": "Two layers in vacuum, at 0 K, with their atoms and lattice relaxed in r²SCAN+rVV10 (PAW, 500 eV, and 700 eV for the lattice). They are also pressed up to 1.2 Å closer and relaxed again, and the lower minimum is kept. Stiffnesses are those between the layers' centres of mass, with each plane of atoms free to move as a whole, and that for shear is the mean of two directions. The parted layers keep the joint's lattice. Where a crystal has two unlike gaps that alternate, only one is calculated. Band gaps are found on a k-mesh, where any spin–orbit shift is r²SCAN's, and any shift to HSE06 is interpolated from a mesh that may be coarser. Energies and forces have no spin–orbit coupling or dipole correction. No other stacking, magnetic order or charge-density wave is sought.", "check_against_measurements": {"summary": "Against the shear modes of few-layer graphene, hBN and 18 stacks of chalcogenides, measured by Raman scattering or pump and probe, the mean shear stiffness was 38% off in a change between two of them, and it met the check's bar only without Bi₂Te₃ (Zhao et al., 2014), which had been set aside beforehand. It was too low in every case, and by 26 to 62% in the tellurides, among them MnBi₂Te₄ (Bartram et al., 2022), the only magnet or ternary, and one crystal's softer direction was threefold off (Froehlicher et al., 2017). Against breathing modes the normal stiffness was too low in 17 of 20 crystals, and most of its error is from Bi₂Te₃ and MnBi₂Te₄, whose measurements others contradict. The gap was 0.15 Å wider on average than 26 bulk crystals' (Crystallography Open Database), or 0.08 Å without the four whose outermost atoms are pnictogens. The work of separation missed its bar, and at 0.19 J/m² off in a change did no better than predicting none.", "properties": {"shear stiffness": {"bar": "met", "least_change_taken_as_resolved": "40%"}, "normal stiffness": {"bar": "missed, with an error in a change of 76% on all 20 crystals, against a bar of 28%, and 104% for predicting no change", "least_change_taken_as_resolved": "80%"}, "gap between the layers": {"bar": "missed, with an error in a change of 0.33 Å, against a bar of 0.15, and 0.64 for predicting no change", "least_change_taken_as_resolved": "0.35 Å"}}, "failed": {"work of separation": "an error in a change of 0.19 J/m², against a bar of 0.10 and 0.19 for predicting no change"}}, "start": "The layers began as they lie in a library's structure of the crystal, which a learned potential had relaxed. The library doesn't list that structure as measured. Their gap began at 3.41 Å. Once relaxed, they were pressed 1.2 Å closer and relaxed again, which led to the same energy, within 0.002 J/m².", "spins": "The calculation has no spin polarisation.", "k_mesh": [15, 9], "values": {"normal_stiffness_GPa_per_nm": 65.8, "breathing_mode_per_cm": 42.7, "breathing_mode_share_of_rigid_motion": 1.0, "shear_stiffness_GPa_per_nm": 18.7, "shear_modes_per_cm": [22.6, 22.9], "gap_between_outermost_nuclei_angstrom": 2.919, "nearest_atoms": "S–S", "nearest_distance_angstrom": 3.55, "work_of_separation_J_per_m2": 0.296, "rigid_pull_angstrom_and_J_per_m2": [[-0.361, 0.0662], [-0.181, 0.0136], [-0.001, 0.0], [0.179, 0.0089], [0.359, 0.0296], [0.539, 0.0553], [0.719, 0.0822], [0.899, 0.108], [1.079, 0.1315]], "one_layer_as_it_lies_in_the_joint": {"method": "HSE06 plus r²SCAN's spin–orbit shift", "band_gap_eV": 1.23}, "bilayer": {"method": "HSE06 plus r²SCAN's spin–orbit shift", "band_gap_eV": 1.17}}, "structure_before_relaxing": {"lattice_angstrom": [[3.5585, 0.0, 0.0], [0.0, 6.1692, 0.0], [0.0, 0.0, 25.92]], "symbols": ["Zr", "S", "Ti", "S", "S", "S", "Zr", "S", "Ti", "S", "S", "S"], "positions_angstrom": [[1.779, 3.085, 9.798], [0.0, 4.192, 8.343], [0.0, 0.0, 9.798], [0.0, 1.977, 11.253], [1.779, 5.218, 11.204], [1.779, 0.951, 8.392], [1.779, 3.062, 16.122], [0.0, 4.169, 14.667], [0.0, 6.147, 16.122], [0.0, 1.954, 17.577], [1.779, 5.196, 17.528], [1.779, 0.928, 14.716]], "layer": [0, 0, 0, 0, 0, 0, 1, 1, 1, 1, 1, 1]}, "structure": {"lattice_angstrom": [[3.5498, 0.0, 0.0], [0.0, 6.1515, 0.0], [0.0, 0.0, 25.92]], "symbols": ["Zr", "S", "Ti", "S", "S", "S", "Zr", "S", "Ti", "S", "S", "S"], "positions_angstrom": [[1.775, 3.067, 10.05], [0.0, 4.18, 8.612], [0.0, -0.005, 10.063], [0.0, 1.961, 11.501], [1.775, 5.198, 11.457], [1.775, 0.937, 8.656], [1.775, 3.062, 15.871], [0.0, 4.167, 14.42], [0.0, 6.134, 15.858], [0.0, 1.949, 17.309], [1.775, 5.191, 17.265], [1.775, 0.931, 14.464]], "layer": [0, 0, 0, 0, 0, 0, 1, 1, 1, 1, 1, 1]}, "run_times": ["r²SCAN+rVV10 relaxation of the lattice in the DFT code, 2 runs (12 atoms): 174 to 318 s each on 16 vCPUs (Intel Xeon).", "r²SCAN+rVV10 relaxation (12 atoms): 18 s on 16 vCPUs (Intel Xeon).", "r²SCAN+rVV10 relaxation, 2 runs (6 atoms): 54 to 56 s each on 4 vCPUs (AMD EPYC).", "r²SCAN+rVV10 single points, 6 runs (12 atoms): 95 to 327 s each on 16 vCPUs (AMD EPYC, Intel Xeon).", "r²SCAN+rVV10 band edges, 4 runs (6 to 12 atoms): 5 to 27 s each on 16 vCPUs (AMD EPYC, Intel Xeon).", "r²SCAN spin–orbit band edges, 2 runs (6 to 12 atoms): 45 to 105 s each on 16 vCPUs (AMD EPYC).", "HSE06 band edges, 2 runs (6 to 12 atoms): 45 to 435 s each on 16 vCPUs (AMD EPYC, Intel Xeon)."]}